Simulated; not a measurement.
{"formula": "RbSrCrO4", "space_group": "P2_1/m", "property": "band gap", "method": {"name": "HSE06, without phonons or spin–orbit coupling", "program": "dft", "known_error": "In our tests on 44 magnetic insulators of 3d metals, HSE06 missed the measured gap, mostly an edge of absorption, by 0.7 eV on average, and was usually too wide."}, "notes": ["The least direct gap is taken within one spin.", "HSE06 can hold up moments and open a false gap in a compound that is really a metal, as many with one d electron or a mixed valence are.", "Coordinates of k are in the reciprocal axes of the conventional cell.", "The remaining notes are on the crystal's structure and ground state.", "r²SCAN+U can choose the wrong magnetic order, or give one to a crystal that really has none."], "caution": "The crystal's structure or ground state is in some doubt; see the notes after the results.", "structure": {"cell": {"a": 6.034, "b": 5.799, "c": 7.596, "beta": 106.41}, "sites": [["Rb", "2e", 0.2031, 0.25, 0.4312], ["Sr", "2e", 0.2736, 0.25, 0.9491], ["Cr", "2e", 0.7285, 0.25, 0.8193], ["O", "2e", 0.9015, 0.25, 0.0394], ["O", "2e", 0.912, 0.25, 0.6868], ["O", "4f", 0.4536, 0.5204, 0.2072]], "relaxed_in": "r²SCAN+U (U = 1 eV on Cr)", "starting_structure": "a calculated one from the Alexandria database"}, "values": {"band_gap_eV": 2.3, "gap_type": "indirect, but nearly direct", "valence_top_at": "zone-boundary point k = (0, 0, 0.5)", "conduction_bottom_at": "Γ", "least_direct_gap_eV": 2.31, "least_direct_gap_at": "Γ", "sizes_of_the_largest_moments_within_atomic_spheres_μB": {"Cr": 0.77}}, "ground_state": {"method": "r²SCAN+U", "program": "dft", "energy_above_hull_meV_per_atom": 56, "band_gap_eV": 0.54, "magnetic_order": "ferromagnetic", "kind_of_order_is_decided_in_this_method": false}, "notes_on_the_results": {"notes": ["Both edges belong to the majority spin.", "The remaining notes are on the crystal's structure and ground state.", "The magnetic order is undecided, since the lowest states are too close to rank with confidence."]}, "run_times": {"this_property": ["HSE06 single point with band energies (14 atoms, 30 k-points, bands at 6 k-points, spin-polarised): 41 s on 16 vCPUs (Intel Xeon)."]}}